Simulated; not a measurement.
{"formula": "C9H13Cl2N3O4PtS", "space_group": "P-1", "property": "electric field gradients and quadrupole couplings", "method": {"name": "r²SCAN+rVV10", "program": "dft", "known_error": "In our tests on 74 crystals, 83 quadrupole couplings of various elements lay typically 10% from the measured ones, and within 25% four times in five, though small ones can be far off."}, "notes": ["The gradients are for atoms at rest. Vzz is the tensor's principal value of largest size. A coupling is the size of eQVzz/h, for the isotope's tabulated quadrupole moment Q (Stone, IAEA, INDC(NDS)-0833, 2021). A site's number counts its element's sites in the structure's order.", "Spin–orbit coupling is left out, which can move the gradients at and beside Pt. In our tests it moved some heavy elements' by next to nothing, and Bi's in Bi₂Se₃ by over half.", "Our tests had no ²H, and no ¹⁴N in a molecule. Where water or a CH₃, NH₃ or NH₄ group turns, a measured coupling is an average, and can be far smaller."], "caution": "Some of these results are doubtful; see the notes after them.", "structure": {"cell": {"a": 6.885, "b": 9.259, "c": 12.58, "alpha": 93.51, "beta": 95.69, "gamma": 111.52}, "sites": [["N", "2i", 0.0772, 0.1901, 0.0552], ["N", "2i", 0.2441, 0.9007, 0.4918], ["N", "2i", 0.3249, 0.1627, 0.5432], ["H", "2i", 0.0108, 0.1251, 0.6733], ["H", "2i", 0.0053, 0.595, 0.1785], ["H", "2i", 0.051, 0.5591, 0.3163], ["H", "2i", 0.1163, 0.4518, 0.2119], ["H", "2i", 0.1452, 0.9737, 0.1645], ["H", "2i", 0.1598, 0.7894, 0.5044], ["H", "2i", 0.2128, 0.7313, 0.8547], ["H", "2i", 0.2973, 0.9209, 0.4197], ["H", "2i", 0.3012, 0.73, 0.0661], ["H", "2i", 0.3502, 0.8175, 0.6855], ["H", "2i", 0.3633, 0.2768, 0.4215], ["H", "2i", 0.4226, 0.207, 0.8847], ["H", "2i", 0.4203, 0.5891, 0.0914], ["Pt", "2i", 0.4201, 0.3596, 0.6443], ["C", "2i", 0.0241, 0.8728, 0.8524], ["C", "2i", 0.0322, 0.0149, 0.1957], ["C", "2i", 0.0537, 0.0388, 0.7128], ["C", "2i", 0.1052, 0.5624, 0.2375], ["C", "2i", 0.1663, 0.8149, 0.8134], ["C", "2i", 0.186, 0.9751, 0.6682], ["C", "2i", 0.2432, 0.8638, 0.7189], ["C", "2i", 0.2561, 0.0166, 0.5634], ["C", "2i", 0.4213, 0.7043, 0.1158], ["O", "2i", 0.0294, 0.291, 0.0126], ["O", "2i", 0.2078, 0.1416, 0.025], ["O", "2i", 0.3452, 0.8596, 0.2783], ["O", "2i", 0.3761, 0.179, 0.4384], ["S", "2i", 0.3622, 0.7079, 0.2499], ["Cl", "2i", 0.1977, 0.4352, 0.5263], ["Cl", "2i", 0.486, 0.4073, 0.2476]], "relaxed_in": "r²SCAN+rVV10", "starting_structure": "a measured one from the Crystallography Open Database"}, "values": {"sites": {"N1": {"Vzz_1e21_V_per_m2": -2.55, "asymmetry": 0.08, "isotope": "14N", "quadrupole_coupling_size_MHz": 1.26, "highest_NQR_line_MHz": 0.972}, "N2": {"Vzz_1e21_V_per_m2": -7.39, "asymmetry": 0.39, "isotope": "14N", "quadrupole_coupling_size_MHz": 3.65, "highest_NQR_line_MHz": 3.1}, "N3": {"Vzz_1e21_V_per_m2": 10.1, "asymmetry": 0.61, "isotope": "14N", "quadrupole_coupling_size_MHz": 5.01, "highest_NQR_line_MHz": 4.52}, "H1": {"Vzz_1e21_V_per_m2": 2.89, "asymmetry": 0.05, "isotope": "2H", "quadrupole_coupling_size_MHz": 0.2, "highest_NQR_line_MHz": 0.152}, "H2": {"Vzz_1e21_V_per_m2": 2.71, "asymmetry": 0.04, "isotope": "2H", "quadrupole_coupling_size_MHz": 0.187, "highest_NQR_line_MHz": 0.143}, "H3": {"Vzz_1e21_V_per_m2": 2.67, "asymmetry": 0.05, "isotope": "2H", "quadrupole_coupling_size_MHz": 0.185, "highest_NQR_line_MHz": 0.141}, "H4": {"Vzz_1e21_V_per_m2": 2.8, "asymmetry": 0.05, "isotope": "2H", "quadrupole_coupling_size_MHz": 0.193, "highest_NQR_line_MHz": 0.147}, "H5": {"Vzz_1e21_V_per_m2": 2.87, "asymmetry": 0.03, "isotope": "2H", "quadrupole_coupling_size_MHz": 0.198, "highest_NQR_line_MHz": 0.15}, "H6": {"Vzz_1e21_V_per_m2": 3.52, "asymmetry": 0.19, "isotope": "2H", "quadrupole_coupling_size_MHz": 0.243, "highest_NQR_line_MHz": 0.194}, "H7": {"Vzz_1e21_V_per_m2": 2.88, "asymmetry": 0.03, "isotope": "2H", "quadrupole_coupling_size_MHz": 0.199, "highest_NQR_line_MHz": 0.151}, "H8": {"Vzz_1e21_V_per_m2": 3.3, "asymmetry": 0.15, "isotope": "2H", "quadrupole_coupling_size_MHz": 0.228, "highest_NQR_line_MHz": 0.18}, "H9": {"Vzz_1e21_V_per_m2": 2.71, "asymmetry": 0.05, "isotope": "2H", "quadrupole_coupling_size_MHz": 0.187, "highest_NQR_line_MHz": 0.142}, "H10": {"Vzz_1e21_V_per_m2": 2.77, "asymmetry": 0.06, "isotope": "2H", "quadrupole_coupling_size_MHz": 0.191, "highest_NQR_line_MHz": 0.146}, "H11": {"Vzz_1e21_V_per_m2": 3.78, "asymmetry": 0.19, "isotope": "2H", "quadrupole_coupling_size_MHz": 0.261, "highest_NQR_line_MHz": 0.208}, "H12": {"Vzz_1e21_V_per_m2": 2.76, "asymmetry": 0.04, "isotope": "2H", "quadrupole_coupling_size_MHz": 0.191, "highest_NQR_line_MHz": 0.145}, "H13": {"Vzz_1e21_V_per_m2": 2.75, "asymmetry": 0.04, "isotope": "2H", "quadrupole_coupling_size_MHz": 0.19, "highest_NQR_line_MHz": 0.145}, "Pt": {"Vzz_1e21_V_per_m2": null}, "C1": {"Vzz_1e21_V_per_m2": -3.16, "asymmetry": 0.63}, "C2": {"Vzz_1e21_V_per_m2": 3.36, "asymmetry": 0.27}, "C3": {"Vzz_1e21_V_per_m2": 3.23, "asymmetry": 0.16}, "C4": {"Vzz_1e21_V_per_m2": 2.62, "asymmetry": 0.07}, "C5": {"Vzz_1e21_V_per_m2": 3.13, "asymmetry": 0.26}, "C6": {"Vzz_1e21_V_per_m2": 2.48, "asymmetry": 0.73}, "C7": {"Vzz_1e21_V_per_m2": 3.27, "asymmetry": 0.22}, "C8": {"Vzz_1e21_V_per_m2": 1.95, "asymmetry": 0.9}, "C9": {"Vzz_1e21_V_per_m2": 2.66, "asymmetry": 0.05}, "O1": {"Vzz_1e21_V_per_m2": -22.1, "asymmetry": 0.7, "isotope": "17O", "quadrupole_coupling_size_MHz": 13.7, "highest_NQR_line_MHz": 3.8}, "O2": {"Vzz_1e21_V_per_m2": -22.2, "asymmetry": 0.65, "isotope": "17O", "quadrupole_coupling_size_MHz": 13.8, "highest_NQR_line_MHz": 3.86}, "O3": {"Vzz_1e21_V_per_m2": 15.2, "asymmetry": 0.06, "isotope": "17O", "quadrupole_coupling_size_MHz": 9.41, "highest_NQR_line_MHz": 2.82}, "O4": {"Vzz_1e21_V_per_m2": 22.5, "asymmetry": 0.91, "isotope": "17O", "quadrupole_coupling_size_MHz": 13.9, "highest_NQR_line_MHz": 3.73}, "S": {"Vzz_1e21_V_per_m2": -8.43, "asymmetry": 0.66, "isotope": "33S", "quadrupole_coupling_size_MHz": 14.1, "highest_NQR_line_MHz": 7.57}, "Cl1": {"Vzz_1e21_V_per_m2": 17.8, "asymmetry": 0.19, "Vzz_axis": "towards a neighbouring Pt", "isotope": "35Cl", "quadrupole_coupling_size_MHz": 35.2, "highest_NQR_line_MHz": 17.7}, "Cl2": {"Vzz_1e21_V_per_m2": 21.0, "asymmetry": 0.15, "Vzz_axis": "towards a neighbouring Pt", "isotope": "35Cl", "quadrupole_coupling_size_MHz": 41.5, "highest_NQR_line_MHz": 20.8}}}, "ground_state": {"method": "r²SCAN+rVV10", "program": "dft", "energy_above_hull_meV_per_atom": 392, "magnetic_order": "none"}, "notes_on_the_results": {"notes": ["In 10²¹ V/m², Vzz comes out as +5.59 (asymmetry 0.34) at Pt. That isn't given as a value, since it's what is left of large parts that cancel, on which our codes have disagreed.", "By Löwdin's projections, Cl1's p orbital along the axis of Vzz holds 1.65 electrons, and the two across it 1.94 each on average; Cl2's p orbital along the axis of Vzz holds 1.62 electrons, and the two across it 1.96 each on average. These counts move charge from anions to cations, so they compare only between sites with like neighbours, and to about 0.03 electron. In our tests such counts followed large changes of a gradient, but not always those of about 10%.", "Where the asymmetry is near 1, Vzz's sign and axis say little.", "The remaining notes are on the crystal's structure and ground state.", "In our tests on crystals of molecules, so narrow a gap in r²SCAN+rVV10 was typically 25 to 40% narrower than HSE06's."]}, "run_times": {"this_property": ["r²SCAN+rVV10 single point with electric field gradients (66 atoms, 64 k-points): 24 s on 16 vCPUs (AMD EPYC).", "r²SCAN+rVV10 single point (66 atoms, 64 k-points): 52 s on 16 vCPUs (Intel Xeon).", "Together these used 20 vCPU-minutes."]}}